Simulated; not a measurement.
{"formula": "Y2Ni3IrP4", "space_group": "P-4m2", "property": "orbital make-up of the electronic states", "method": {"name": "r²SCAN, with Löwdin's projections of the states", "program": "our DFT code", "known_error": "In our tests on 61 crystals, our DFT code and VASP agreed within 0.05 eV on a centre and 1 point on a share nine times in ten, but another choice of orbitals often changes a share by 10 to 60% of itself, and typically moves a centre by 0.1 eV, or by 0.3 for an early metal's d and 0.7 for a metal's p."}, "notes": ["Our DFT code projects the states on free atoms' orbitals, made orthogonal by Löwdin's method, and our own script averages over energy, so counts and shares are approximate.", "A shell's centre is the mean energy of the middle 80% of its filled states, over all its element's atoms, and its marks are the means around their 10% and 90% points. Its count includes its share of the bonds, so a formally empty shell has one too.", "Energies are from the Fermi level, and states are counted down to −12 eV, or −17 for Y 4d and P 3p. A shell may have gaps between its marks, so its centre is a mean and needn't be a level. Weight in a distant band can pull a mark far out, and the centre too.", "Densities of states are of both spins, and are converged to about 5%, except beside narrow peaks and in dips. Those at the Fermi level are averaged over about 0.1 eV, so beside a steep edge they take in its tail.", "The rest of the states lies in shells that aren't named, such as most elements' outer s, or in no orbital, as between the atoms. Most metals' empty p shells aren't projected on, so their neighbours' counts and shares take in part of that weight.", "The d shell of Y is wide enough to take in part of the neighbours' states, so its weight in the filled states and at the Fermi level can be too high.", "These states are calculated without spin–orbit coupling, which would split Ir 5d."], "caution": "The crystal's structure or ground state is in some doubt; see the notes after the results.", "values": {"filled_shells": {"Y 4d": {"electrons_per_atom": 2.3, "centre_eV": -3.79, "lower_mark_eV": null, "upper_mark_eV": -0.7}, "Ni 3d": {"electrons_per_atom": 8.8, "centre_eV": -2.92, "lower_mark_eV": -5.1, "upper_mark_eV": -1.4}, "Ir 5d": {"electrons_per_atom": 7.9, "centre_eV": -3.85, "lower_mark_eV": -6.4, "upper_mark_eV": -1.2}, "P 3p": {"electrons_per_atom": 3.7, "centre_eV": -5.27, "lower_mark_eV": -7.6, "upper_mark_eV": -1.7}}, "states_at_the_fermi_level_per_eV_per_atom": 0.41, "mean_states_per_eV_per_atom_in_ranges_from_the_fermi_level": {"−1.5 to 0 eV": 0.41, "−0.3 to 0 eV": 0.33, "0 to 0.3 eV": 0.57, "0 to 1.5 eV": 0.38}, "shares_at_the_fermi_level_percent": {"Ni 3d": 32, "Ir 5d": 22, "P 3p": 21, "Y 4d": 17, "the rest": 8}, "states_at_the_fermi_level_per_eV_per_atom_of_its_element": {"Y 4d": 0.34, "Ni 3d": 0.45, "Ir 5d": 0.9, "P 3p": 0.22}}, "structure": {"cell": {"a": 4.002, "c": 9.141}, "sites": [["Y", "2g", 0, 0.5, 0.2601], ["Ni", "1a", 0, 0, 0], ["Ni", "2g", 0, 0.5, 0.6151], ["Ir", "1b", 0.5, 0.5, 0], ["P", "1c", 0.5, 0.5, 0.5], ["P", "1d", 0, 0, 0.5], ["P", "2g", 0, 0.5, 0.861]], "relaxed_in": "r²SCAN", "starting_structure": "a calculated one from the Alexandria database"}, "ground_state": {"method": "r²SCAN", "program": "our DFT code", "energy_above_hull_meV_per_atom": 87, "magnetic_order": "none", "kind_of_order_is_decided_in_this_method": false}, "notes_on_the_results": {"notes": ["Part of Y 4d lies far down, among the s bands, which pull its lower mark down to −10.5 eV, so that isn't given as a value.", "Within 1.5 eV of the Fermi level the density of states, per eV and atom and averaged over about 0.1 eV, is highest (0.58) at −0.50 eV. Within 1.5 eV of the Fermi level it is lowest (0.20) at +1.10 eV.", "The remaining notes are on the crystal's structure and ground state.", "The magnetic order is undecided, since the lowest states are too close to rank with confidence."]}, "run_times": {"this_property": ["Our DFT code, r²SCAN single point with density of states (10 atoms, 324 k-points, 2,048-point k-mesh for the density of states): 27 s on 16 vCPUs (AMD EPYC)."]}}